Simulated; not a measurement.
{"formula": "BeP2", "space_group": "C2/c", "property": "point defect", "of": {"defect": "S on P's site", "site": ["P", "8f", 0.1659, 0.064, 0.9158]}, "method": {"name": "r²SCAN supercell at one k-point, searched from several starting structures in PBEsol, corrected for its size, and set against HSE06's band edges", "program": "VASP 6.6.1, with our DFT code for the band edges and the permittivity, and pydefect 0.10.1 for the correction", "known_error": "Twenty donors' levels were 0.15 eV from measured ones on average, but the seven deeper than 0.1 eV were 0.4 off and the worst 1.4; formation energies were 0.5 eV off for Schottky and Frenkel pairs, nearly all in halides, and a like calculation of neutral oxygen vacancies was 0.8 eV off."}, "notes": ["Charges from +1 to −1 were calculated, in a supercell of 72 atoms whose images lie 10.0 Å apart. There, at one mean-value k-point, away from Γ, VASP relaxed eleven defect structures with PBEsol, and then, with r²SCAN, the best at each charge that the defect held. A relaxation stops, often at its first step in the second functional, once it is predicted to gain under 4 meV more in the first or 8 meV in the second, and that gain is counted. One that runs out of steps may have up to 50 meV left. The size correction (after Kumagai and Oba) uses a static permittivity of 9.2 to 9.4 by axis. Of three sites it is on the one that is lowest at a charge of +1, by 0.13 and 0.19 eV in PBEsol. Its other charges were started only there, and on another site its levels may differ. Of the five sites that P has, only three were calculated."], "caution": "Some of these results are doubtful; see the notes after them.", "structure": {"cell": {"a": 10.041, "b": 10.04, "c": 7.923, "beta": 108.42}, "sites": [["Be", "8f", 0.0835, 0.1864, 0.0765], ["Be", "8f", 0.1703, 0.4394, 0.4269], ["P", "4e", 0, 0.067, 0.25], ["P", "4e", 0, 0.5578, 0.25], ["P", "8f", 0.0807, 0.312, 0.5796], ["P", "8f", 0.1659, 0.064, 0.9158], ["P", "8f", 0.2462, 0.3122, 0.2531]], "relaxed_in": "r²SCAN", "starting_structure": "a calculated one from the Materials Project"}, "values": {"host_band_gap_eV": 1.55, "stable_charges": [1, 0], "transition_levels": [{"charges": "+1/0", "above_valence_band_eV": 0.95, "below_conduction_band_eV": 0.6}], "formation_energy_with_fermi_level_at_valence_band_top_eV": {"+1": 1.02, "0": 1.97, "-1": 3.65}, "formation_energy_with_fermi_level_in_mid_gap_eV": 1.79, "growth_for_these_energies": {"favours_the_defect": "most", "chemical_potentials_from_elements_at_0_K_eV": {"S": -1.24, "P": 0.0}, "in_equilibrium_with": ["elemental P", "solid BeS from the Materials Project"]}, "unpaired_electrons": {"+1": 0, "0": 1}, "capture_of_a_carrier": {"charge_before": 0, "captures": "hole", "zero_phonon_line_eV": 0.95, "relaxation_energy_eV": 0.36, "mean_phonon_energy_meV": 30, "huang_rhys_factor": 11.8, "classical_barrier_to_nonradiative_capture_eV": 0.25, "emission_peak_if_radiative_eV": 0.6, "emission_width_at_300_K_eV": 0.34}}, "ground_state": {"method": "r²SCAN", "program": "our DFT code", "energy_above_hull_meV_per_atom": 0, "magnetic_order": "none"}, "notes_on_the_results": {"notes": ["Aligned by the mean electrostatic potential, HSE06's valence-band top lies 0.36 eV below r²SCAN's, and its conduction-band bottom 0.12 eV above r²SCAN's, whose gap is 1.07 eV with the supercell's settings. Unless it is said below, a deep level stays put while those edges move, so its depth changes by that edge's shift.", "No negative state was found to be stable in the gap (though the crossing (0/−1) lies only 0.14 eV inside the conduction band).", "At a charge of +1, it has 2 Be at 2.15 Å and 2 P at 2.23 Å, where P had 2 Be at 2.12 Å and 2 P at 2.20 Å. At a charge of 0, with one unpaired electron and 66% of the atoms' spin on one P and one S, it has 2 Be at 2.10 Å and 1 P at 2.18 Å, where P had 2 Be at 2.12 Å and 2 P at 2.20 Å.", "At a charge of 0 the defect can capture a hole from the valence-band top, which frees 0.95 eV. The atoms then move, by 1.9 amu^½ Å in mass-weighted distance, and give 0.36 eV to phonons, so the emission peaks at 0.60 eV. By the forces that set off that motion, the phonons' mean energy is 30 meV, and so the Huang–Rhys factor is 12. That makes the band 0.24 eV wide at half its height in the cold, and 0.34 eV at 300 K. The two states' parabolas cross 0.25 eV up, which is the classical barrier to capture without light. Any error in HSE06's gap passes into these energies. Stiff modes rule the phonons' mean energy, so the Huang–Rhys factor is a lower bound. In our tests in GaN, this method's emission peaks were 0.15 to 0.9 eV too low.", "At a charge of −1, where it isn't stable, the last carriers may be the band's own, which only so small a cell holds near the defect. Only the nearest neighbours are listed, so longer bonds may be left out.", "The remaining notes are on the crystal's structure and ground state.", "At its size, the gap in r²SCAN is typically 20 to 40% too narrow, by our tests, and can be under half the real one."]}, "run_times": {"this_property": ["Our DFT code, r²SCAN single point (24 atoms, 32 k-points): 19 s on 4 vCPUs (Intel Xeon).", "Our DFT code, HSE06 single point with band energies (24 atoms, 45 k-points, bands at 4 k-points): 2.4 min on 16 vCPUs (AMD EPYC).", "Our DFT code, r²SCAN single point with band energies (24 atoms, 48 k-points, bands at 4 k-points): 22 s on 4 vCPUs (Intel Xeon).", "Our DFT code, r²SCAN DFPT Γ-point phonons, permittivity and Born charges with their ground state (24 atoms, 60 k-points, further k-points of its own for the field's response): 52 s on 16 vCPUs (AMD EPYC).", "pydefect, finite-size charge corrections, 12 runs: 2 to 3 s each on 4 vCPUs (AMD EPYC), summing to 27 s.", "Its runs, timed or not, include those on the perfect crystal, and any on an element, but not those behind its hull of competing phases."]}}